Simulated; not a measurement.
{"formula": "MnIn(BO3)2", "space_group": "P-1", "property": "effective masses", "method": {"name": "r²SCAN+U without spin–orbit coupling or phonons, as the bare bands' conductivity masses, averaged over each edge's carriers at 300 K", "program": "The DFT code and BoltzTraP2 26.3.1"}, "notes": ["A carrier's mass is the harmonic mean over directions.", "The distance to the next band is the least at one k-point, among the states within 0.1 eV of the edge.", "Spin–orbit coupling on its heavy atoms can change the masses markedly.", "The moments are held in their order, which a real crystal may have lost at 300 K. Another order, even of nearly the same energy, can halve or double a heavy mass.", "Values are capped at 50 mₑ. A heavier mass is only rough, and the interpolation's noise can make it far too light.", "These masses can depend strongly on the U, and with the same U two codes differed by a quarter in one of our tests. Real carriers in such a crystal may hop as small polarons, which are left out.", "The remaining notes are on the crystal's structure and ground state.", "In our tests on oxides, the gap in r²SCAN with a U missed measured ones by 0.5 eV on average, and was about as often too wide as too narrow.", "r²SCAN+U can choose the wrong magnetic order, or give one to a crystal that really has none."], "caution": "Some of these results are doubtful; see the notes after them.", "values": {"electron_mass_mₑ": 8.6, "electron_masses_by_direction_mₑ": {"at 8° from c": 3.7, "at 32° from a": 14, "at 3° from the normal to the ac plane": "over 50"}, "electron_density_of_states_mass_mₑ": 13, "effective_density_of_conduction_states_at_300_K_per_cm3": 1.1e+21, "distance_to_the_next_conduction_band_of_its_spin_eV": 1.98, "hole_mass_mₑ": 7.3, "hole_masses_by_direction_mₑ": {"at 6° from b": 4.2, "at 10° from the normal to the bc plane": 9.4, "at 11° from c": 15}, "hole_density_of_states_mass_mₑ": 9.2, "effective_density_of_valence_states_at_300_K_per_cm3": 7e+20, "distance_to_the_next_valence_band_of_its_spin_eV": 0.67}, "structure": {"cell": {"a": 4.661, "b": 4.73, "c": 5.626, "alpha": 89.87, "beta": 66.55, "gamma": 62.04}, "sites": [["Mn", "1a", 0, 0, 0], ["In", "1g", 0, 0.5, 0.5], ["B", "2i", 0.4956, 0.7575, 0.2366], ["O", "2i", 0.2042, 0.0363, 0.2335], ["O", "2i", 0.2166, 0.2231, 0.7641], ["O", "2i", 0.4985, 0.4699, 0.2517]], "relaxed_in": "r²SCAN+U (U = 1.7 eV on Mn)", "starting_structure": "a calculated one from the Alexandria database"}, "ground_state": {"method": "r²SCAN+U", "program": "dft", "energy_above_hull_meV_per_atom": 10, "magnetic_order": "antiferromagnetic"}, "notes_on_the_results": {"notes": ["Electrons: 3.72 mₑ at 8° from c, 13.7 at 32° from a and 140 at 3° from the normal to the ac plane, with a harmonic mean of 8.59. Their density-of-states mass, with all bands and valleys, is 12.5 mₑ. At the edge's own wavevector, the next band of its spin lies 2.11 eV higher. Among the states within 0.1 eV of the edge, that vertical distance falls to about 1.98 eV.", "The gap of these bands, 1.60 eV, is well under HSE06's, 3.15, but HSE06 can overstate the gaps of such compounds, so either may be the nearer.", "The magnetic cell is twice as large as the crystal's primitive cell. That folds the bands, so the next band can be the same one, brought from another wavevector."], "on_the_method": {"known_error": "We have no test on magnets or on bands as narrow as its electrons' and holes', whose masses depend strongly on the functional and the U, and whose real carriers often hop as small polarons."}}, "run_times": {"this_property": ["r²SCAN+U single point with band energies, 5 runs (20 atoms, 216 k-points, spin-polarised): from 16 s (bands at 2 k-points) to 46 s (bands at 320 k-points) on 16 vCPUs (AMD EPYC), summing to 2.8 min.", "BoltzTraP2, band interpolation and Boltzmann transport (20 atoms, 4 bands, 416 irreducible k-points): 3 s on 4 vCPUs (Intel Xeon).", "Together these used 44 vCPU-minutes."]}}